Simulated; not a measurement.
{"formula": "Mg2GeSiN4", "space_group": "Pmn2_1", "property": "refractive index and optical absorption", "method": {"name": "r²SCAN by independent particles, moved to HSE06's gap, without excitons, local fields, phonons or spin–orbit coupling", "program": "dft", "known_error": "In our tests on 54 crystals with direct gaps over 1.2 eV, it missed the refractive index measured below the gap by 3% on average, while Abbe numbers were about a quarter too high, and absorption near the edge was often only half the measured."}, "notes": ["The onsets share the error of HSE06's gap. In our tests on 150 semiconductors to which it gave 1 to 4 eV, HSE06 missed the measured gap by 0.3 eV on average, and was up to about 1 eV too narrow in ionic ones.", "The remaining notes are on the crystal's structure and ground state.", "The gap in r²SCAN is typically 20 to 30% too narrow, by our tests."], "values": {"refractive_index_at_long_wavelengths": 2.04, "electronic_permittivity": 4.15, "refractive_index_at_589_nm": 2.08, "refractive_index_at_589_nm_by_polarisation": {"along a": 2.11, "along b": 2.05, "along c": 2.08}, "birefringence_at_long_wavelengths": 0.043, "birefringence_at_589_nm": 0.05, "abbe_number": 36, "onset_of_direct_absorption_at_1_per_μm_eV": 4.28, "onset_above_band_gap_eV": 0.31, "onset_of_direct_absorption_at_10_per_μm_eV": 5.32, "direct_absorption_at_589_nm_per_μm": 0, "efficiency_of_an_ideal_solar_cell_0.5_μm_thick_by_direct_absorption_percent": 0.0}, "structure": {"cell": {"a": 6.137, "b": 5.701, "c": 5.083}, "sites": [["Mg", "4b", 0.2497, 0.1688, 0], ["Ge", "2a", 0, 0.3494, 0.4904], ["Si", "2a", 0, 0.6569, 0.99], ["N", "2a", 0, 0.377, 0.1261], ["N", "2a", 0, 0.6393, 0.6488], ["N", "4b", 0.2395, 0.8121, 0.0858]], "relaxed_in": "r²SCAN", "starting_structure": "a calculated one from the Alexandria database"}, "ground_state": {"method": "r²SCAN", "program": "dft", "energy_above_hull_meV_per_atom": 55, "magnetic_order": "none"}, "notes_on_the_results": {"notes": ["Every transition is moved up by 0.90 eV, which makes the least direct gap 3.97 eV, as in HSE06. That is also its band gap.", "The transition across r²SCAN's least direct gap, at Γ, is forbidden or nearly so: its Kane energy 2|p|²/m is under 0.01 eV. The first transition at that point whose mean Kane energy is 1 eV or more lies 0.23 eV higher.", "Direct absorption that is under 1 per μm, but can still matter in a thick piece, begins at the least direct gap of 3.97 eV.", "Some polarisation reaches 1 per μm at 4.21 eV, and at 4.87 eV all of them do, a spread of 0.66 eV. By axis, it is first reached at 4.21 eV along a, 4.87 eV along b and 4.55 eV along c.", "Up to 11 eV, the mean ε₂, smoothed, has a peak of 6.1 at 9.7 eV."]}, "run_times": {"this_property": ["HSE06 single point (16 atoms, 36 k-points): 25 s on 16 vCPUs (AMD EPYC).", "r²SCAN single point with independent-particle optics, 2 runs (16 atoms, 96 k-points): 13 s (1 k-point for the optics, 24 empty bands) and 3.2 min (42 empty bands) on 4 vCPUs (AMD EPYC).", "Together these used 20 vCPU-minutes."]}}